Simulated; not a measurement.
{"formula": "Zn2CoO4", "space_group": "P4_122", "property": "orbital make-up of the electronic states", "method": {"name": "r²SCAN+U (U = 2.3 eV on Co), with Löwdin's projections of the states", "program": "our DFT code", "known_error": "In our tests on eleven compounds of Cr to Ni, VASP's U, which acts on other orbitals than our DFT code's, gave the d states 1 to 9 points more of the valence edge, in one made the lowest empty state another band's, and moved the d states' centre up by up to 0.4 eV and the anion's p down by up to 0.6 in the five where those were compared, while another choice of orbitals often changes a share by 10 to 60% of itself."}, "notes": ["Our DFT code projects the states on free atoms' orbitals, made orthogonal by Löwdin's method, and our own script averages over energy, so counts and shares are approximate.", "A shell's centre is the mean energy of the middle 80% of its filled states, over all its element's atoms, and its marks are the means around their 10% and 90% points. Its count includes its share of the bonds, so a formally empty shell has one too.", "What a shell has below the lowest energy that is counted, as in the 2s bands of N, O and F, is left out, so its count can be short.", "In our tests against measurement (in arXiv:1505.05245 and arXiv:2007.11150), r²SCAN put the d states of Zn and Cd 1.6 to 3.2 eV too high.", "Energies are from the valence-band top, and states are counted down to −12 eV, or −17 for Zn 3d. A shell may have gaps between its marks, so its centre is a mean and needn't be a level. Weight in a distant band can pull a mark far out, and the centre too.", "The U lowers the filled states of the shell that it acts on and raises the empty ones, so these figures depend on its size.", "The shares of the highest filled and the lowest empty state are means over any states that are degenerate with them. Those within 0.3 eV can differ, since a flatter band nearby can outweigh that state.", "The rest of the states lies in shells that aren't named, such as most elements' outer s, or in no orbital, as between the atoms. Most metals' empty p shells aren't projected on, so their neighbours' counts and shares take in part of that weight.", "The remaining notes are on the crystal's structure and ground state.", "In our tests on oxides, the gap in r²SCAN with a U missed measured ones by 0.5 eV on average, and was about as often too wide as too narrow.", "r²SCAN+U can choose the wrong magnetic order, or give one to a crystal that really has none."], "caution": "The crystal's structure or ground state is in some doubt; see the notes after the results.", "values": {"filled_shells": {"Zn 3d": {"electrons_per_atom": 9.9, "centre_eV": -4.62, "lower_mark_eV": -6.0, "upper_mark_eV": -2.4}, "Co 3d": {"electrons_per_atom": 6.9, "centre_eV": -3.89, "lower_mark_eV": -6.5, "upper_mark_eV": -1.4}, "O 2p": {"electrons_per_atom": 5.1, "centre_eV": -3.41, "lower_mark_eV": -6.3, "upper_mark_eV": -0.7}}, "shares_within_0.3_eV_of_the_valence_band_top_percent": {"O 2p": 74, "Zn 3d": 19, "Co 3d": 5, "the rest": 2}, "shares_within_0.3_eV_of_the_conduction_band_bottom_percent": {"Co 3d": 73, "O 2p": 22, "Zn 3d": 1, "the rest": 4}, "shares_of_the_highest_filled_state_percent": {"O 2p": 77, "Zn 3d": 20, "Co 3d": 2, "the rest": 1}, "shares_of_the_lowest_empty_state_percent": {"Co 3d": 82, "O 2p": 12, "Zn 3d": 1, "the rest": 4}}, "structure": {"cell": {"a": 5.862, "c": 8.211}, "sites": [["Zn", "4a", 0, 0.25, 0], ["Zn", "4c", 0.2505, 0.2505, 0.375], ["Co", "4b", 0.5, 0.2574, 0], ["O", "8d", 0.033, 0.2735, 0.7498], ["O", "8d", 0.2718, 0.4824, 0.9813]], "relaxed_in": "r²SCAN+U (U = 2.3 eV on Co)", "starting_structure": "a calculated one from the Alexandria database"}, "ground_state": {"method": "r²SCAN+U", "program": "our DFT code", "energy_above_hull_meV_per_atom": 79, "magnetic_order": "antiferromagnetic"}, "notes_on_the_results": {"notes": ["The remaining notes are on the crystal's structure and ground state.", "The electrons with a U may settle in several states, and this is the lowest that a search found in this cell."]}, "run_times": {"this_property": ["Our DFT code, r²SCAN+U single point with density of states (28 atoms, 75 k-points, 700-point k-mesh for the density of states, spin-polarised): 3.7 min on 16 vCPUs (AMD EPYC)."]}}